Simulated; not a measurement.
{"property": "migration barrier of a dopant or an impurity", "host": "SiC", "host_structure": "3C", "guest": "Ga", "defect": "interstitial Ga", "charge": 3, "unpaired_electrons": 0, "choice_of_charge": "A rough first look in r²SCAN tried the charges +3 and +1, and set aside +1, for which it had no lowest form that held its carriers. This one was taken as the only one left. It needn't be the stable one at a given Fermi level.", "definition": "The highest point of the lowest path that was found on which the guest can travel without end in at least one direction, counted from the defect's lowest form (a form is a relaxed local minimum), at a fixed charge and spin. As for diffusion in equilibrium, the path needn't pass through that form, though a guest that starts there has to get out of it first. The guest may take a host atom's site while that atom stays beside it (within 3.3 Å for the lowest form, unless the path has a lower one, and about 4.7 Å on the way, or 0.3 Å more in the larger cell). It leaves out the energy to form the defect, and any trapping at others.", "method": "Plane-wave PAW DFT in our DFT code, on the host's r²SCAN lattice, with the supercell fixed and all atoms free. Forms were relaxed from many starts and joined by climbing-image elastic bands, in r²SCAN at 420 eV, in 128 sites with one mean-value k-point. The search then went on from its low forms and hops in 250 sites with one mean-value k-point. In all it took 83 relaxations and 67 bands in r²SCAN. r²SCAN's barrier is from single points on the deciding structures, at 520 eV with 2×2×2 k-points. HSE06's adds to each of those the change from r²SCAN to HSE06 in the 128-site cell, where both relaxed the forms and the bands. HSE06 had no search of its own. The barrier has no spin polarisation. Single points at 420 eV, with the searches' k-points, then tested the lowest form and the highest saddle against r²SCAN's triplet and, if that lay under 2.5 eV above, against a start with opposite spins. Warnings about magnetism can come from those. A charged cell has a uniform background, and no correction, which would nearly cancel in a barrier. There is no zero-point, thermal, spin–orbit or added dispersion term.", "known_errors": "Against measured barriers of interstitials, r²SCAN missed 13 in covalent semiconductors, mostly silicon, by 0.11 eV on average (at worst 0.75 too low); 5 of H, Li and He in TiO₂, SnO₂ and In₂O₃ by 0.42 eV on average (at worst 1.15 too low); and 10 loosely measured ones, most in nitrides, by 0.43 eV on average (at worst 1.15 too low). HSE06 did about as well. None was of a halogen or in HfO₂, ZrO₂ or Al₂O₃, and a measured barrier can include trapping or be along a harder direction. The search can miss a lower form or path. A second one, with other random starts and twice the effort, moved 3 of 97 barriers by over 0.1 eV. VASP, on the same structures, came within 0.02 eV of 18 r²SCAN barriers of closed-shell defects in hosts with a gap, on average, and 0.11 at worst.", "migration_barrier_eV": {"r2SCAN": 2.74, "HSE06": 2.81}, "r2SCAN_barrier_is_for_travel": "in all three dimensions", "directions": {"about": "These are r²SCAN's as relaxed, and those by extent count from form A. Directions and planes are in the conventional cell, and stand for their equivalents, which together may span more dimensions than one path does. All but the lowest had a lighter search, and so are upper bounds.", "r2SCAN_barriers_by_extent_of_travel_eV": {"in all three dimensions": 2.75}, "if_it_never_rests_on_a_host_site": {"r2SCAN_barrier_eV": 2.27, "from_a_form_whose_r2SCAN_energy_is_eV": 0.48, "which_is": "Ga between the sites. Nearest to the guest are 4 C at 1.92 to 1.93 Å and 6 Si at 2.39 Å."}}, "path": {"about": "Structures and energies here are r²SCAN's as relaxed, before the final single points, and energies count from form A. A letter stands for all of a form's copies by symmetry, and a hop may be taken either way. Up to five of the lowest forms are listed, with those on the path. Other atoms than those named may lie well off their sites.", "forms": {"A": {"r2SCAN_energy_eV": 0.0, "is": "Ga on a site of Si, with a displaced Si atom 2.4 Å from it. Nearest to the guest are 2 C at 1.90 Å and 2 C at 2.18 Å."}, "B": {"r2SCAN_energy_eV": 0.48, "is": "Ga between the sites. Nearest to the guest are 4 C at 1.92 to 1.93 Å and 6 Si at 2.39 Å."}, "C": {"r2SCAN_energy_eV": 2.4, "is": "Ga between the sites. Nearest to the guest are 4 Si at 2.17 Å and 6 C at 2.17 to 2.18 Å."}, "D": {"r2SCAN_energy_eV": 2.61, "is": "Ga 0.4 Å from a site of Si, with a displaced Si atom 2.1 Å from it. Nearest to the guest are 1 C at 1.81 Å, 3 C at 2.13 Å and 1 Si at 2.14 Å."}}, "hops": [{"hop": 1, "between": ["B", "C"], "largest_moves": "Ga by 1.9 Å", "r2SCAN_energies_along_it_eV": [0.48, 1.6, 2.75, 2.59, 2.41], "is_the_highest": true}], "a_sequence_of_hops_that_repeats": [1, 1], "at_the_highest_saddle": "Nearest to the guest are 3 C at 1.94 to 1.95 Å and 3 Si at 2.15 Å.", "r2SCAN_top_of_the_lowest_path_found_that_passes_through_A_as_relaxed_eV": 2.87}, "r2SCAN_as_relaxed_by_sites_in_the_supercell_eV": {"128": 2.7, "250": 2.75, "128, for the larger cell's form and saddle": 2.7}, "structures": {"about": "The cells are the host's r²SCAN ones. The atoms are those within 4.5 Å of the guest, in Å from it, as r²SCAN relaxed them. The saddle needn't lie beside the lowest form.", "space_group": "F-43m (216)", "conventional_cell_ang": [[4.356, 0.0, 0.0], [0.0, 4.356, 0.0], [0.0, 0.0, 4.356]], "supercell_ang": [[0.0, 10.891, 10.891], [10.891, 0.0, 10.891], [10.891, 10.891, 0.0]], "lowest_form": ["Ga 0.00 0.00 0.00", "C 1.18 -1.19 -0.89", "C -1.19 1.18 -0.89", "C 1.12 1.11 1.50", "C -1.12 -1.12 1.50", "Si 0.00 0.00 2.40", "Si -0.02 2.20 -1.92", "Si -2.20 0.01 -1.92", "Si 2.20 -0.02 -1.92", "Si 0.02 -2.21 -1.92", "Si -2.20 2.20 0.27", "Si 2.20 -2.20 0.27", "Si 2.20 2.20 0.27", "Si -2.20 -2.20 0.27", "C 1.09 1.09 -2.97", "C -1.09 -1.09 -2.97", "Si 0.02 2.39 2.48", "Si 2.39 0.02 2.48", "Si -2.39 -0.03 2.48", "Si -0.02 -2.39 2.48", "C 1.08 3.26 -0.79", "C 3.26 1.08 -0.79", "C -3.26 -1.08 -0.79", "C -1.08 -3.26 -0.79", "C -1.10 3.29 1.37", "C -3.30 1.10 1.37", "C 3.29 -1.10 1.37", "C 1.10 -3.30 1.37", "C -1.05 1.05 3.51", "C 1.05 -1.05 3.51", "Si 0.00 0.00 -4.07", "Si 0.00 4.38 0.28", "Si -4.38 -0.01 0.28", "Si 4.38 0.00 0.28", "Si 0.00 -4.39 0.28"], "highest_saddle": ["Ga 0.00 0.00 0.00", "C -0.38 0.38 1.87", "C -0.38 -1.87 -0.38", "C 1.87 0.38 -0.38", "Si -1.79 -0.85 0.85", "Si 0.85 1.79 0.84", "Si 0.85 -0.84 -1.79", "Si -1.47 1.48 -1.48", "C -2.56 0.35 -0.35", "C -0.34 2.56 -0.35", "C -0.34 0.35 -2.57", "Si 0.75 -0.75 2.94", "Si 0.75 -2.95 0.75", "C 1.81 -1.81 1.81", "Si 2.95 -0.75 0.74", "Si -1.49 1.49 2.94", "Si -1.49 -2.94 -1.49", "Si 2.94 1.49 -1.49", "C 1.92 2.65 1.92", "C 1.92 -1.92 -2.65", "C -2.65 -1.92 1.92", "Si -3.66 1.48 0.75", "Si -3.66 -0.75 -1.48", "Si -1.47 3.67 0.75", "Si -1.47 -0.75 -3.67", "Si 0.76 3.67 -1.48", "Si 0.76 1.48 -3.67", "C -2.55 2.55 1.82", "C -2.55 -1.82 -2.55", "C 1.82 2.55 -2.55", "C -2.54 2.54 -2.54", "C -0.36 -1.82 4.00", "C -0.36 -4.00 1.82", "C 1.82 0.37 4.00", "C 1.82 -4.00 -0.37", "C 4.00 0.37 1.82", "C 4.00 -1.82 -0.37", "Si -1.44 -2.95 2.95", "Si 2.95 1.45 2.95", "Si 2.95 -2.95 -1.45"]}, "warnings_in_any_run_including_those_set_aside": {"cutoff_below_recommended": "The cutoff of 420 eV is below the recommended 500 eV.", "neb_end_point": "The last end point has a residual force of 0.0726 eV/Å, so the barrier from this end point is underestimated.", "lost_moment": "An atom or the cell lost its initial magnetic moment."}, "run_times": ["a first look at one charge, with several r²SCAN relaxations side by side, in our DFT code (129 atoms): 93 s on 16 vCPUs (AMD EPYC).", "a stretch of the search, which is many r²SCAN relaxations and elastic bands, in our DFT code, 2 runs (129 to 251 atoms): 2,171 to 5,773 s each on 16 vCPUs (AMD EPYC).", "r²SCAN single point, in our DFT code, 2 runs (129 atoms): 20 to 21 s each on 16 vCPUs (AMD EPYC).", "r²SCAN single point, at the higher cutoff and on the finer mesh, in our DFT code, 5 runs (251 atoms): 103 to 124 s each on 16 vCPUs (AMD EPYC).", "relaxations in r²SCAN and then in HSE06, in our DFT code (129 atoms): 45 s on 16 vCPUs (AMD EPYC).", "elastic bands in r²SCAN and then in HSE06, with their ends' relaxations, in our DFT code, 4 runs (129 atoms): 220 to 368 s each on 16 vCPUs (AMD EPYC).", "HSE06 single point, in our DFT code (129 atoms): 52 s on 16 vCPUs (AMD EPYC).", "r²SCAN single points that test a closed shell against spin-polarised states, in our DFT code (251 atoms): 229 s on 16 vCPUs (AMD EPYC).", "r²SCAN and HSE06 single points that test a closed shell against spin-polarised states, in our DFT code, 2 runs (129 atoms): 363 to 371 s each on 16 vCPUs (AMD EPYC)."]}